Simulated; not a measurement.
{"fragment": "Ni(CH3CH(CH3)NCHCHNC(CH3)CH3)", "formula": "NiC8H15N2", "face": "NiAl(110)", "about": "Part of a network of reactions for the thermal atomic layer deposition of NiAl on itself. The slab was cut from the crystal at rev-vdW-DF2's lattice (a = 2.881 Å), and is 6.2 Å thick, with its lowest 50% of atoms held and Al and Ni outermost. In rev-vdW-DF2 it had the lowest surface energy of 8 endings of 5 low-index faces that aren't polar, each in its smallest cell, at chemical potentials midway between those of the film's equilibria with its two neighbouring solids. In rev-vdW-DF2's tests of this slab with Cl, CO and an adatom, a finer k-mesh than the energies' moved an energy of adsorption by up to 0.02 eV (1.2%), a wider cell (where the site was the same) by 0.01 eV (1.1%), and more held layers by 0.04 eV (2.9%), where the percentages are of those energies' mean size.", "method": "Plane-wave PAW DFT. rev-vdW-DF2 made the structures and vibrations, from starts that learned potentials proposed, and r²SCAN+rVV10, optB88-vdW and RPBE are single points on those structures. optB88-vdW is close kin to rev-vdW-DF2, so their agreement shows little, and RPBE has no dispersion, so it binds large fragments too weakly. A star marks what is adsorbed. Each fragment is alone in its cell on a clean face, where a film that grows is crowded and rough. Energies are electronic, with no zero-point energy unless they say so. The slab is Al56Ni56, with its lowest 56 atoms held, in a cell of 1.64 nm² by 25 Å, with a dipole correction. Its k-mesh is 2×2 shifted for structures and 3×3 for energies, which are extrapolated from a Gaussian smearing of 0.2 eV. Each energy had a search for lower electronic states. rev-vdW-DF2's also tested for a magnet, and the other methods have spin only where it found one. Free molecules and solids were relaxed in rev-vdW-DF2 too, in cells and meshes of their own, and each method has one cutoff for them and the slab. Atoms count as bonded within 1.22 times the sum of their covalent radii plus 0.1 Å, and hollows of different stacking aren't told apart. Wavenumbers are with the slab held still, so by the reduced mass the stretch of a bond to one of its atoms is too low, by up to about half where that atom is much the lighter.", "search": "The learned potential PET-MAD relaxed 112 starts, which were made by docking it at random sites. It then tried 96 changes to the lowest. Another learned potential relaxed 144 more starts. DFT relaxed 4 of the proposed structures.", "known_errors": ["Against 9 binding energies of H, O and small molecules on Ru, Rh and Ir, derived from measurements, the mean absolute error was 0.33 eV (29% of the mean size) in rev-vdW-DF2, 0.49 (43%) in r²SCAN+rVV10, 0.33 (29%) in optB88-vdW and 0.29 (25%) in RPBE. In rev-vdW-DF2, all of them were too strong. RPBE's error is mostly that of NH₃ and two alkanes, which it binds too weakly or not at all. In rev-vdW-DF2, 7 differences between them of over 0.2 eV (0.61 on average) were 25% off, and 100% had the right sign. So rev-vdW-DF2 missed our pass mark (0.2 eV and 25%, with differences under 50% off and 85% right in sign). Trends between faces are barely tested. No measured case had a halogen, a precursor or a large ligand, or was on Mo or a compound.", "In all 26 whole reactions that were checked against tabulated enthalpies (of metal halides, carbonyls and RuO₄), all four methods put the way from the gaseous precursor to the film too far uphill, by a mean 1.6 to 1.9 eV a molecule (47% to 57% of the mean size). Their spread doesn't show this error, and how it's shared among the steps is unknown.", "A random 75 early fragments were searched again, about three times as hard and from another seed. In rev-vdW-DF2 that found a state over 0.1 eV lower (3% of a mean formation energy) in 6 of them, by at most 0.8 eV. The larger ones among them had had about 50 to 65 starts on PET-MAD, where later ones have 112."], "first_starts_that_became_something_else_on_PET-MAD": {"Ni(CH3CH(CH3)NCCHNC(CH3)CH3)* + H*": 1}, "formation_energy_eV": {"reaction": "Ni(solid) + 8 CH4(g) + 2 NH3(g) → Ni(CH3CH(CH3)NCHCHNC(CH3)CH3)* + 11.5 H2(g)", "rev-vdW-DF2": 7.29, "r²SCAN+rVV10": 8.37, "optB88-vdW": 7.01, "RPBE": 10.23, "range": "3.22 eV, 39% of their mean size (1.36 eV without RPBE)", "signs": "agree"}, "in_rev-vdW-DF2": {"bonded": "Ni to 2 Al and 2 Ni; N to 1 Al", "bonds_to_the_slab_Å": {"Ni1–Ni(s)": [2.42, 2.42], "Ni1–Al(s)": [2.46, 2.54], "N16–Al(s)": [1.99]}, "own_bonds_Å": {"C2–C6": 1.5, "C6–C7": 1.49, "Ni1–N11": 1.96, "C6–N11": 1.31, "N11–C12": 1.4, "C12–C14": 1.35, "Ni1–N16": 2.04, "C14–N16": 1.41, "N16–C17": 1.5, "C17–C19": 1.53, "C17–C23": 1.53}, "bader_charge_e": -0.71, "bader_charges_e": {"Ni1": -0.06, "C2": 0.0, "C6": 0.59, "C7": 0.01, "N11": -1.16, "C12": 0.32, "C14": 0.33, "N16": -1.27, "C17": 0.33, "C19": 0.01, "C23": 0.02}, "work_function_eV": {"clean": 4.87, "with_it": 3.94}, "d_band_centre_of_the_bonded_atoms_when_clean_eV": -1.54, "largest_move_of_a_slab_atom_Å": 0.29, "poses_and_their_eV_above_it_on_the_structures_mesh": [["Ni to 2 Al and 2 Ni; N to 1 Al", 0.0], ["Ni to 2 Al and 1 Ni; N to 1 Al", 0.03], ["Ni to 2 Al and 2 Ni; N to 1 Ni", 0.3]], "structure_Å": "Ni1 0.00 0.00 1.65; C2 3.55 0.99 3.95; H3 4.48 0.40 4.03; H4 3.29 1.34 4.97; H5 3.75 1.87 3.33; C6 2.45 0.15 3.37; C7 2.67 -1.33 3.34; H8 1.78 -1.86 2.99; H9 2.92 -1.67 4.36; H10 3.53 -1.60 2.70; N11 1.32 0.65 2.95; C12 1.00 1.99 3.21; H13 1.72 2.65 3.69; C14 -0.26 2.41 2.94; H15 -0.59 3.41 3.25; N16 -1.16 1.56 2.27; C17 -2.42 1.29 3.03; H18 -3.12 0.85 2.29; C19 -3.08 2.55 3.58; H20 -2.52 2.98 4.42; H21 -4.09 2.30 3.95; H22 -3.19 3.32 2.80; C23 -2.17 0.24 4.11; H24 -1.79 -0.69 3.66; H25 -3.10 0.01 4.65; H26 -1.43 0.61 4.84; Al(s) -1.27 1.73 0.29; Al(s) 1.07 -1.57 0.08; Ni(s) 1.18 0.98 -0.23; Ni(s) -1.36 -0.78 -0.19"}, "run_times": ["a search for a fragment's poses with the learned potential PET-MAD (138 atoms): 1,688 s on 16 vCPUs (AMD EPYC).", "relaxations with a learned potential, and not DFT (138 atoms): 33 s on one shared H100.", "rev-vdW-DF2 relaxation of a slab, 5 runs (112 to 138 atoms): 39 to 852 s each on 16 vCPUs (AMD EPYC, Intel Xeon).", "rev-vdW-DF2 single point on a slab, with a search for lower electronic states, 4 runs (112 to 138 atoms): 30 to 970 s each on 16 vCPUs (AMD EPYC).", "r²SCAN+rVV10 single point on a slab, with a search for lower electronic states, 2 runs (112 to 138 atoms): 181 to 313 s each on 16 vCPUs (AMD EPYC).", "optB88-vdW single point on a slab, with a search for lower electronic states, 2 runs (112 to 138 atoms): 49 to 92 s each on 16 vCPUs (AMD EPYC).", "RPBE single point on a slab, with a search for lower electronic states, 2 runs (112 to 138 atoms): 39 to 78 s each on 16 vCPUs (AMD EPYC).", "rev-vdW-DF2 force constants of an adsorbate by finite differences in the DFT code, 5 runs (138 atoms): 1,003 to 1,360 s each on 16 vCPUs (AMD EPYC)."]}